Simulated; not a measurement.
{"material": "amorphous SiO₂/largely crystalline HfO₂ with an oxide layer of 50% Ag and 50% Lu, at 10.9×10¹⁴ cations/cm²", "family": "thinner and thicker dipole layers between amorphous silica and largely crystalline hafnia", "design": {"dopant": "Lu", "codopant": "Ag", "share": 50, "cations": 12}, "added_cations_1e14_per_cm2": {"Ag": 5.44, "Lu": 5.44}, "method": "Learned potentials made this structure. NEP89 quenched the two films, and PET-MAD relaxed them, and then, with every mass set to 25 u, melted the middle of the stack at 5000 K, held it at 3200 K for 4.5 ps, cooled it to 1400 K in 9 ps and then to 100 K, and relaxed it. r²SCAN at 500 eV (PAW, Γ point, dipole correction) then relaxed it for up to 12 steps, towards 0.12 eV/Å. Atoms tagged 0 stayed where the potentials put them, and those tagged 2 moved as one body. The undoped stacks' and crystalline oxides' values were calculated beforehand in the DFT code, with the same PAW files. A threshold shift is the vacuum step of a blank, which is the same stack with a layer of HfO₂, less this stack's. The blank's layer has as many cations as this one. What HSE06 adds to the blank is taken from a blank with eight. No cell was tested for whether bonds still join the silica to the hafnia.", "check_against_measurements": "At this dose the method failed its check. With La, Al and Y, mean shifts from the blank were 0.37 V off, where predicting no shift gives 0.29, though the three came out in the measured order. From the stack with no layer, which wasn't the check's zero, they were 0.20 V off. The measured values were interpolated or scaled from other doses, and the other elements and quantities are unchecked at this one. No measured shift was compared for Ag. No measured shift was compared for Lu.", "limits": "There is no silicon channel, gate metal or fixed charge, and the layer was put at the interface by hand. The potentials have no explicit long-range electrostatics. PET-MAD's energies favour large dipoles more than r²SCAN's do, so it probably exaggerates differences between layers. The slab's free faces can set its gap. The melt's height is fixed by an assumed volume for each oxide, which the added thickness mostly repeats.", "note": "This is one small glass. Its step scatters from glass to glass by 0.6 to 1.2 V, depending on the layer, so only the mean of many is a prediction. A state's shares are as the DFT code divides it among the atoms, and another division would give other shares.", "zero_of_the_shifts": "The blank only adds HfO₂ to HfO₂, which should shift nothing, yet its vacuum step lies 0.41 ± 0.05 V from that of the stack with no layer, for an unknown cause. So the zero of these shifts is unsure by about that much, and those from the blank were mostly more negative than the measured ones.", "threshold_shift_of_all_cells_V": {"mean": -1.001, "standard_error": 0.092, "cells": 122, "mean_from_the_stack_with_no_layer": -0.573}, "r2SCAN": {"vacuum_step_hafnia_less_silica_eV": 0.569, "slab_gap_eV": 2.545, "highest_filled_state_shares": {"O": 0.95, "Si": 0.0, "Hf": 0.05, "Ag": 0.0, "Lu": 0.0}, "lowest_empty_state_shares": {"O": 0.51, "Si": 0.07, "Hf": 0.02, "Ag": 0.37, "Lu": 0.04}, "threshold_shift_V": -2.516, "largest_force_left_eV_per_angstrom": 0.642, "dopants": {"Ag": {"effective_coordination_number": 3.56, "oxygen_bond_angstrom": 2.33, "share_of_its_oxygens_on_Si": 0.73, "share_of_its_oxygens_on_Hf": 0.31}, "Lu": {"effective_coordination_number": 5.18, "oxygen_bond_angstrom": 2.183, "share_of_its_oxygens_on_Si": 0.54, "share_of_its_oxygens_on_Hf": 0.5}}, "Si_O_Si_bridges": 41, "oxygens_on_one_Si": 14, "O_O_bonds": 0}, "structure_from_the_learned_potentials": {"cell_angstrom": [10.5, 10.5, 30.0], "elements": "O O O O O Si O Si O O O O Si O Si O Si O Si O O O O Si O Si Si Si O Si O O O Si O Si Si O Si Si O O Si O O Si O Si O O O O O O O Si Si O O O O Si O O O O O O Si O O Si O O O O Hf O Hf Hf Hf Hf O O O O O O O Hf O O O O O O Hf O Hf Hf O O O O O O Hf O O O O Hf O Hf O O O Hf O Hf O O O O Hf O O O O O Hf Hf Hf O O Hf Hf O O Hf O Hf Hf Hf Ag O Lu O O O O O Ag Lu O O Lu Ag Ag Lu O O Lu Ag Lu O O Ag", "tags": "111010001010100110011111111010010001111111010010001100111010000001000010112111222221212221211121221211112122112121212222221122122212111112112112111111111111111111111111", "positions_angstrom": [[3.307, 2.054, 10.045], [2.372, 7.714, 10.115], [5.464, 6.724, 10.925], [7.817, 4.798, 8.199], [9.666, 4.787, 13.21], [1.522, 1.25, 6.448], [5.402, 3.393, 7.942], [4.64, 0.647, 6.58], [9.424, 8.759, 16.584], [2.52, 8.545, 5.628], [4.025, 4.733, 9.985], [1.077, 5.396, 6.929], [4.269, 0.753, 9.657], [9.558, 6.74, 8.16], [8.636, 4.002, 7.043], [9.634, 1.091, 9.81], [2.846, 7.917, 11.701], [3.071, 0.876, 6.334], [10.462, 2.067, 8.802], [3.914, 9.023, 11.91], [1.61, 8.298, 12.676], [7.686, 6.999, 9.731], [3.502, 8.609, 15.983], [9.222, 5.631, 11.968], [9.115, 1.253, 12.458], [0.007, 8.293, 12.457], [5.076, 8.254, 15.583], [1.106, 8.886, 6.346], [7.695, 6.205, 12.171], [4.436, 5.568, 5.947], [0.708, 10.421, 5.886], [0.836, 3.035, 9.859], [4.964, 9.688, 5.946], [10.241, 6.297, 6.741], [1.336, 2.779, 5.843], [9.871, 9.36, 15.143], [4.499, 5.538, 11.327], [8.625, 10.409, 14.78], [1.956, 2.4, 10.904], [10.085, 0.63, 11.336], [3.182, 6.303, 12.05], [9.292, 5.022, 10.398], [2.011, 4.146, 6.475], [9.879, 8.264, 13.944], [1.316, 8.785, 7.972], [4.153, 4.334, 8.427], [1.163, 1.074, 11.512], [5.995, 3.208, 6.418], [0.04, 7.7, 5.963], [4.352, 5.691, 7.568], [10.07, 9.528, 11.522], [5.791, 9.588, 16.168], [7.597, 3.036, 6.312], [9.241, 5.176, 6.074], [3.078, 10.141, 9.566], [8.6, 1.417, 14.017], [6.971, 7.315, 11.154], [9.753, 3.099, 7.784], [7.017, 8.776, 11.715], [5.626, 4.54, 5.553], [3.855, 8.33, 7.867], [4.02, 8.399, 6.238], [4.667, 7.1, 5.501], [5.421, 1.825, 5.814], [1.115, 1.322, 7.994], [5.323, 0.652, 10.867], [2.792, 3.655, 7.828], [5.012, 0.698, 8.164], [2.661, 8.774, 8.89], [3.067, 4.83, 5.433], [2.23, 3.374, 12.13], [8.626, 5.834, 9.129], [0.39, 3.482, 16.88], [0.31, 0.579, 18.795], [2.312, 2.015, 24.565], [8.6, 6.011, 16.439], [0.628, 9.776, 20.322], [5.869, 5.356, 20.897], [7.561, 8.412, 24.138], [2.31, 5.826, 23.043], [0.561, 8.414, 24.141], [0.562, 3.162, 24.14], [7.562, 6.939, 22.75], [9.294, 0.398, 20.926], [0.56, 9.664, 22.556], [9.797, 3.394, 19.867], [0.562, 1.691, 22.751], [5.812, 7.267, 24.564], [0.562, 4.414, 22.558], [6.524, 5.447, 17.184], [9.309, 9.706, 24.512], [4.247, 2.76, 20.051], [2.361, 5.583, 20.932], [0.219, 6.185, 18.661], [9.31, 2.015, 24.564], [3.873, 3.698, 15.275], [4.062, 8.412, 24.142], [7.56, 1.69, 22.75], [5.563, 1.56, 19.291], [5.81, 5.826, 23.042], [9.469, 8.486, 19.863], [5.388, 8.125, 14.02], [5.672, 0.422, 20.947], [7.22, 2.808, 19.634], [2.311, 7.266, 24.567], [8.764, 1.378, 17.346], [5.81, 0.577, 23.04], [9.311, 7.265, 24.566], [4.294, 0.009, 18.728], [4.99, 4.916, 18.313], [4.059, 4.412, 22.559], [9.024, 1.62, 19.334], [7.56, 9.663, 22.555], [3.954, 9.498, 20.45], [4.059, 9.662, 22.557], [7.329, 0.273, 19.082], [2.308, 9.707, 24.515], [2.31, 0.577, 23.041], [0.561, 6.94, 22.752], [9.311, 0.578, 23.039], [5.811, 2.016, 24.565], [5.81, 4.458, 24.517], [4.459, 0.885, 14.455], [5.634, 8.36, 20.465], [7.561, 3.162, 24.141], [4.061, 1.69, 22.752], [2.243, 8.588, 19.758], [4.061, 6.939, 22.754], [7.559, 4.413, 22.558], [2.308, 4.457, 24.518], [2.328, 3.792, 16.855], [9.311, 5.826, 23.042], [7.42, 9.189, 20.326], [5.522, 1.699, 17.066], [9.33, 5.703, 20.97], [7.692, 4.581, 20.452], [4.078, 4.66, 20.153], [9.31, 4.456, 24.514], [2.318, 0.283, 20.983], [5.532, 2.49, 15.27], [5.811, 9.708, 24.514], [0.557, 4.94, 20.162], [9.081, 7.197, 18.109], [4.061, 3.162, 24.142], [1.25, 5.464, 9.853], [9.57, 2.378, 14.845], [7.613, 10.049, 17.082], [7.42, 8.335, 18.365], [1.517, 5.092, 15.231], [2.443, 1.813, 16.794], [7.013, 1.748, 13.969], [0.719, 10.223, 15.255], [2.404, 0.332, 13.75], [9.752, 4.531, 15.366], [5.553, 6.891, 16.296], [4.915, 4.552, 12.525], [3.867, 0.191, 16.656], [6.505, 5.88, 14.141], [2.503, 6.849, 18.501], [5.564, 9.903, 12.776], [6.724, 4.082, 15.734], [10.186, 6.926, 11.687], [2.904, 4.585, 13.631], [2.278, 6.984, 15.66], [0.276, 1.363, 16.683], [2.337, 4.436, 18.726], [7.766, 5.699, 18.799], [5.515, 2.558, 11.878]]}, "structure_after_r2SCAN": {"cell_angstrom": [10.5, 10.5, 30.0], "elements": "O O O O O Si O Si O O O O Si O Si O Si O Si O O O O Si O Si Si Si O Si O O O Si O Si Si O Si Si O O Si O O Si O Si O O O O O O O Si Si O O O O Si O O O O O O Si O O Si O O O O Hf O Hf Hf Hf Hf O O O O O O O Hf O O O O O O Hf O Hf Hf O O O O O O Hf O O O O Hf O Hf O O O Hf O Hf O O O O Hf O O O O O Hf Hf Hf O O Hf Hf O O Hf O Hf Hf Hf Ag O Lu O O O O O Ag Lu O O Lu Ag Ag Lu O O Lu Ag Lu O O Ag", "tags": "111010001010100110011111111010010001111111010010001100111010000001000010112111222221212221211121221211112122112121212222221122122212111112112112111111111111111111111111", "positions_angstrom": [[3.297, 2.04, 10.042], [2.43, 7.684, 10.083], [5.561, 6.678, 10.914], [7.817, 4.798, 8.199], [9.717, 4.587, 13.038], [1.522, 1.25, 6.448], [5.402, 3.393, 7.942], [4.64, 0.647, 6.58], [9.412, 8.29, 16.275], [2.52, 8.545, 5.628], [4.064, 4.728, 9.981], [1.077, 5.396, 6.929], [4.259, 0.747, 9.647], [9.558, 6.74, 8.16], [8.636, 4.002, 7.043], [9.627, 1.024, 9.715], [2.933, 7.867, 11.664], [3.071, 0.876, 6.334], [10.462, 2.067, 8.802], [3.938, 9.036, 11.827], [1.654, 8.193, 12.603], [7.721, 7.012, 9.707], [3.356, 8.414, 15.285], [9.287, 5.506, 11.856], [9.034, 0.898, 12.296], [0.093, 8.111, 12.209], [4.931, 7.941, 15.105], [1.106, 8.886, 6.346], [7.84, 6.245, 12.132], [4.436, 5.568, 5.947], [0.708, 10.421, 5.886], [0.827, 3.012, 9.864], [4.964, 9.688, 5.946], [10.241, 6.297, 6.741], [1.336, 2.779, 5.843], [9.813, 8.999, 14.878], [4.596, 5.503, 11.338], [8.527, 10.032, 14.554], [1.935, 2.351, 10.904], [10.096, 0.445, 11.186], [3.276, 6.27, 12.022], [9.224, 4.889, 10.316], [2.011, 4.146, 6.475], [9.793, 7.991, 13.604], [1.316, 8.785, 7.972], [4.153, 4.334, 8.427], [1.13, 1.006, 11.443], [5.995, 3.208, 6.418], [0.04, 7.7, 5.963], [4.352, 5.691, 7.568], [10.222, 9.325, 11.213], [5.677, 9.176, 15.837], [7.597, 3.036, 6.312], [9.241, 5.176, 6.074], [3.055, 10.159, 9.531], [8.542, 1.064, 13.851], [7.041, 7.33, 11.141], [9.753, 3.099, 7.784], [7.129, 8.822, 11.592], [5.626, 4.54, 5.553], [3.855, 8.33, 7.867], [4.02, 8.399, 6.238], [4.667, 7.1, 5.501], [5.421, 1.825, 5.814], [1.115, 1.322, 7.994], [5.348, 0.641, 10.816], [2.792, 3.655, 7.828], [5.012, 0.698, 8.164], [2.661, 8.774, 8.89], [3.067, 4.83, 5.433], [2.228, 3.336, 12.109], [8.626, 5.834, 9.129], [0.338, 3.063, 16.706], [0.209, 0.057, 18.448], [2.196, 1.434, 24.173], [8.617, 5.672, 16.029], [0.494, 9.243, 19.95], [5.77, 4.752, 20.469], [7.445, 7.832, 23.746], [2.194, 5.245, 22.651], [0.445, 7.833, 23.749], [0.445, 2.581, 23.748], [7.446, 6.358, 22.358], [9.207, -0.169, 20.569], [0.444, 9.083, 22.164], [9.59, 2.827, 19.567], [0.446, 1.11, 22.358], [5.696, 6.687, 24.172], [0.446, 3.833, 22.166], [6.139, 5.37, 17.096], [9.193, 9.126, 24.119], [4.267, 2.213, 19.693], [2.238, 5.115, 20.577], [0.241, 5.613, 18.291], [9.194, 1.434, 24.172], [3.819, 3.357, 15.178], [3.946, 7.831, 23.749], [7.444, 1.109, 22.358], [5.486, 0.954, 18.946], [5.694, 5.245, 22.65], [9.238, 7.972, 19.412], [5.538, 7.899, 13.626], [5.611, -0.272, 20.566], [7.113, 2.148, 19.324], [2.195, 6.685, 24.174], [8.643, 0.814, 17.015], [5.694, -0.004, 22.648], [9.195, 6.685, 24.174], [4.144, -0.561, 18.364], [4.417, 4.769, 17.984], [3.943, 3.831, 22.167], [8.876, 1.033, 18.997], [7.444, 9.082, 22.162], [3.76, 8.915, 20.048], [3.943, 9.081, 22.165], [7.232, -0.423, 18.71], [2.192, 9.126, 24.122], [2.194, -0.004, 22.649], [0.445, 6.36, 22.359], [9.195, -0.003, 22.647], [5.695, 1.436, 24.173], [5.694, 3.877, 24.124], [4.434, 0.694, 14.23], [5.43, 7.706, 20.007], [7.445, 2.581, 23.749], [3.945, 1.109, 22.359], [2.052, 8.018, 19.373], [3.944, 6.358, 22.362], [7.443, 3.832, 22.165], [2.192, 3.876, 24.125], [2.272, 3.357, 16.766], [9.195, 5.246, 22.649], [7.17, 8.571, 20.004], [5.417, 1.262, 16.842], [9.214, 5.16, 20.57], [7.646, 3.945, 20.073], [3.91, 4.076, 19.951], [9.194, 3.875, 24.122], [2.187, -0.274, 20.584], [5.527, 2.257, 15.171], [5.695, 9.127, 24.122], [0.481, 4.319, 19.814], [9.039, 6.603, 17.841], [3.945, 2.581, 23.75], [1.348, 5.387, 9.938], [9.539, 2.026, 14.632], [7.537, 9.424, 16.736], [7.157, 7.512, 17.826], [1.497, 4.776, 15.17], [2.36, 1.407, 16.498], [6.969, 1.463, 13.813], [0.638, 9.887, 14.954], [2.377, 0.145, 13.518], [9.839, 4.155, 15.169], [5.129, 6.498, 15.797], [4.997, 4.485, 12.501], [3.772, -0.177, 16.299], [7.437, 6.406, 14.425], [2.692, 6.288, 18.177], [5.636, 9.9, 12.697], [6.469, 3.858, 15.898], [10.377, 6.699, 11.466], [3.014, 4.462, 13.646], [2.067, 6.783, 15.438], [0.204, 0.958, 16.437], [2.133, 3.503, 18.722], [7.69, 5.046, 18.399], [5.593, 2.56, 11.763]]}, "run_times": ["melt and quench of 2 cells with the learned potential PET-MAD, 64 runs (168 atoms): 2,308 to 5,326 s each on 4 vCPUs (AMD EPYC, Intel Xeon).", "r²SCAN relaxation, 125 runs (168 atoms): 147 to 1,434 s each on 16 vCPUs (AMD EPYC, Intel Xeon).", "HSE06 single point, 4 runs (168 atoms): 546 to 1,213 s each on 16 vCPUs (AMD EPYC, Intel Xeon)."]}